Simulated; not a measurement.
{"film": "amorphous In–Ga oxide (In:Ga = 1:2)", "defect": "one N in place of an O", "series": "N atoms in place of O in amorphous In–Ga oxide (In:Ga = 1:2), from site to site", "method": "Plane-wave PAW DFT in our DFT code, at the one k-point (¼, ¼, ¼) and at the film's own fixed lattice. r²SCAN found the structures, with the middle of a smooth cutoff at 330 eV in the searches and then at 540 eV. HSE06, DD-PBE0 and HISS are single points at those structures, at 510 eV. DD-PBE0 has 1/ε∞ = 0.284 of exact exchange, by the film's calculated ε∞, and HISS is a double range-separated hybrid. An even number of electrons was relaxed without spin, and then tested for a lower magnetic state in r²SCAN, but not in the hybrids. \"HSE06, relaxed\" is no single point, but has each structure converged again in HSE06. At each charge DFT relaxed starting structures about the site. Where a first round of those gave a form of the wanted sort, with an even number of electrons, a learned potential proposed more. The lowest form of that sort was taken, which needn't be the lowest in the cell. Where hops were searched, it then settled, step by step, into any lower minimum that it reaches with its charge kept, either over less than 0.2 eV or, if that minimum is no hop away, by a way no higher than its lowest hop. The film wasn't annealed about it. At −1 it's the ion N³⁻ at the chosen O's site, or within 2.5 Å of it. At 0 that N has one hole, and at +1 it's bonded to a neighbouring O, wherever the two then lie. A lone N with two holes, or one that is bonded to several O, wasn't searched. A single hole counts as trapped if two atoms have at least 0.45 of its spin in r²SCAN, by Hirshfeld's moments. r²SCAN tends to spread a hole, and to distort the film too little about it. It may find none where a hybrid would, and the hybrids' single points may bind one too weakly. That, or a missed form, would make the correlation energy U too low. A formation energy has the Fermi level at the same method's conduction edge, counts N from ½N₂ and O from ½O₂ at rest, and has Kumagai and Oba's correction for a charge's images. A level (q/q′) is the Fermi level at which those charges' lowest forms tie. Unless they say otherwise, levels are counted from the same method's conduction edge in the perfect cell, with its atoms at rest, so a positive one is in the band. The valence edge is that cell's highest filled level, and a level under it means that the holes would rather be in the band. Two charges' forms may lie at different places, and what is calculated from both then includes the energy of that move. The edges are from a 2×2×2 mesh through Γ. Electrons that spread over more than a quarter of the atoms are the band's, and give no value. Atoms' charges and spins, lengths and harmonic wavenumbers are r²SCAN's, the last with all but the defect's own atoms held. A free energy adds the ideal gases, those atoms' modes and an O₂'s spin states, less the chosen O's three modes for each O of the film that those atoms include or replace, and no other change in the film's vibrations or edges. To see whether the glass itself had relaxed, each of r²SCAN's forms was undone and relaxed, which can miss a gain. A form one hop away wasn't, and may include one. It's the end of a hop that was recorded, and others may end lower. In, Ga and Zn count as bonded to O, F or N within 2.65, 2.35 and 2.5 Å, and to Cl within 0.35 more. Two anions are bonded within 2.1 Å, or 2.3 with Cl. A metal's count of O leaves out an added O₂. Its bond to O is broken or made if it passes that length by 0.15 Å on both sides. Coordinates are in Å from the middle of the defect's anions, or from the O that has most of a lone hole, as are a form's distances to the chosen site and to other forms. The film's change leaves out any atom that is added or taken out, with its bonds.", "film's_making": "The film is modelled by 8 cubic, periodic and stoichiometric cells of 180 atoms, with no surface and no hydrogen of their own. A learned potential cooled each from a melt, at 10 K/ps from 1,900 to 700 K, at no pressure. r²SCAN relaxed the cells to zero pressure, though a cube keeps a shear stress of about 1 GPa, and aged them: it put a vacancy (neutral, and +2) or a proton at each O, or a hydride beside each metal atom, relaxed, undid that and relaxed again, and kept any form that was over 0.04 eV lower with no O–O or metal–metal bond. A wider search can still find lower ones. A sputtered or ALD film isn't made so, and its structure may differ.", "known_errors": "At 30 sites of ten such defects in three compositions, r²SCAN's search was repeated with up to twice the starts and other random shakes. Of their 55 forms, 51 kept their energy within 0.05 eV. The other four differed by 0.3 to 0.5 eV (20 to 35% of r²SCAN's mean gap), two each way, so a search can miss a lower form. In cells four times as large, relaxed again in r²SCAN at the lower cutoff and with no new search, 55 formation energies moved by 0.13 eV, and 39 levels by 0.12 (root mean squares; both about 9% of that gap). Those of charged added O, of two holes and of two trapped electrons moved by up to 0.5. At the same structures, 16 r²SCAN levels differed in VASP by 0.04 eV, and 47 formation energies by 0.08 (root mean squares; 3 and 6% of that gap). From each method's conduction edge, 27 two-electron levels of added O, and of N, F or Cl in an O's place, lay on average 0.60 eV higher in r²SCAN than in the RPA with G₀W₀'s edge, and 0.42 higher in HSE06 (20 and 14% of G₀W₀'s gap). DD-PBE0's and HISS's differed from the RPA's by 2 and 4% of it (root mean squares).", "lab_check": "No energy or level of this defect in an amorphous film was compared with a measurement, so those and their trends with composition are unchecked. In crystals, the enthalpies of making Zn₃N₂, GaN and InN from their metals' oxides and N₂, with O₂ given off, were compared with measured ones, at 298 K and with r²SCAN's harmonic modes. HSE06's were 8% too low (0.39 eV for each N; a root mean square), which misses our bar of 0.2 eV, DD-PBE0's 8%, r²SCAN's 6% and HISS's 3%. HSE06's changes between metals were off by 22% of the measured changes, within our bar of 50%. In crystalline ZnO, the (0/−1) level's depth under the conduction edge was compared with a measured optical threshold. HSE06's was 45% too shallow (0.95 eV), which misses our bar of 0.3 eV, r²SCAN's 72%, DD-PBE0's 30% and HISS's 27%, though a threshold can overstate a level's depth. There HSE06 puts most of the neutral form's hole on N, as is observed. The level's change between oxides is unchecked. HSE06's gap of amorphous InGaZnO₄ is 21% under measured ones, and DD-PBE0's and HISS's are 8 to 9% over.", "cell": {"atoms": "In24 Ga48 O108", "side_Å": 13.1, "film's_density_g/cm³": 5.82}, "site": "cell 4, site 93 (InGa3), an O that was chosen at random, apart from its cell's others", "that_O_in_the_perfect_film": {"its_metals_(and_how_many_O_each_has)": "Ga at 1.93 Å (5 O), Ga at 1.95 Å (5 O), Ga at 1.97 Å (5 O), In at 2.15 Å (5 O)", "Bader_charge_e": -1.34, "electron's_potential_energy_over_the_mean_at_O_eV": -0.09, "atoms_within_3.5_Å_of_it_xyz": "O 0.00 0.00 0.00; Ga 1.18 0.12 -1.52; Ga -0.44 0.97 1.64; Ga 0.96 -1.48 0.88; In -1.83 0.22 -1.11; O 1.35 -1.72 -1.05; O -2.14 1.01 0.92; O 0.19 -0.59 2.48; O -0.22 0.97 -2.45; O 1.08 2.03 1.66; O 2.60 1.24 -0.86; O 2.67 -0.92 1.21; O 0.14 -3.10 1.10; O -2.48 -1.78 -1.27; O -1.25 3.08 -1.08"}, "cell's_gap_eV": {"r²SCAN": 1.86, "HSE06": 2.96, "DD-PBE0": 4.0, "HISS": 3.95, "HSE06, relaxed": 3.01}, "calculated_static_permittivity_in_the_correction": 12.8, "charges": [{"charge": "+1", "starting_structures": "51", "it_is": "N bonded to an O", "bonds": ["O–N at 1.529 Å"], "its_anions": [{"atom": "O", "its_metals_(and_how_many_O_each_has)": "Ga at 1.92 Å (4 O), Ga at 2.04 Å (5 O)", "Bader_charge_e": -0.93}, {"atom": "N", "its_metals_(and_how_many_O_each_has)": "Ga at 1.95 Å (4 O), Ga at 2.06 Å (4 O), In at 2.21 Å (4 O)", "Bader_charge_e": -0.88}], "from_the_chosen_site_Å": 1.71, "film's_change": {"furthest_move": "O by 2.51 Å", "move_over_0.5_Å": "13 O and 5 Ga", "bonds_broken": "2 In–O and 5 Ga–O", "bonds_made": "3 In–O and 7 Ga–O"}, "atoms_within_3.5_Å_xyz": "O 0.10 0.29 0.70; N -0.10 -0.29 -0.70; Ga 1.39 -1.50 -0.36; Ga 0.01 2.21 0.54; Ga -0.03 1.32 -1.98; In -1.82 -1.61 -0.25; Ga -0.47 -0.51 2.49; O -1.41 2.18 -0.56; O 2.78 -0.10 0.03; O 1.27 2.32 -0.85; O -2.11 -0.81 1.72; O 0.13 -2.99 0.01; O 1.14 0.32 3.05; O -3.29 -0.24 -0.85; O 2.01 -1.82 -2.13; Ga -3.11 1.53 -0.37", "its_own_atoms'_wavenumbers_cm⁻¹": [783, 652, 578, 506, 321, 312], "formation_energy_eV": {"r²SCAN": 5.29, "HSE06": 5.47, "DD-PBE0": 5.97, "HISS": 6.25, "HSE06, relaxed": 5.48}, "of_which_the_images'_correction_in_r²SCAN_eV": 0.06, "to_add_for_a_free_energy_eV": {"against": "1 bar of N₂ and 0.2 bar of O₂"}}, {"charge": "0", "starting_structures": "8, of which 1 shared their charge with a band, or had no bond to hold it", "its_anions": [{"atom": "N", "its_metals_(and_how_many_O_each_has)": "Ga at 1.93 Å (4 O), Ga at 1.94 Å (4 O), In at 2.19 Å (3 O)", "Bader_charge_e": -1.15, "spin": 0.77}], "atoms_with_at_least_0.1_of_the_hole's_spin": [{"atom": "N", "its_metals_(and_how_many_O_each_has)": "Ga at 1.93 Å (4 O), Ga at 1.94 Å (4 O), In at 2.19 Å (3 O)", "Bader_charge_e": -1.15, "spin": 0.77, "is_the_defect's_own_atom": true}], "from_the_chosen_site_Å": 2.62, "film's_change": {"furthest_move": "O by 2.55 Å", "move_over_0.5_Å": "7 O and 4 Ga", "bonds_broken": "4 Ga–O", "bonds_made": "2 In–O and 5 Ga–O"}, "atoms_within_3.5_Å_xyz": "N 0.00 0.00 0.00; Ga 1.48 -0.71 1.01; Ga 0.30 1.83 -0.57; In -1.52 -0.98 1.23; O 0.52 0.43 2.39; O 2.35 -1.27 -0.71; O -1.00 2.43 1.00; O 0.76 -2.42 1.55; Ga 0.41 2.28 2.14; O 1.63 2.60 0.73; O -0.93 2.45 -1.76; O -0.28 -0.39 -3.14; O 1.64 1.76 -2.08; O -3.11 0.26 0.74; In 1.85 -0.33 -2.87; O 3.07 0.19 1.58", "formation_energy_eV": {"r²SCAN": 4.51, "HSE06": 4.66, "DD-PBE0": 4.69, "HISS": 4.88, "HSE06, relaxed": 4.65}}, {"charge": "−1", "starting_structures": "25", "it_is": "a nitride ion", "its_anions": [{"atom": "N", "its_metals_(and_how_many_O_each_has)": "Ga at 1.87 Å (4 O), Ga at 1.92 Å (4 O), Ga at 1.94 Å (3 O), In at 2.11 Å (4 O)", "Bader_charge_e": -1.66}], "from_the_chosen_site_Å": 0.31, "film's_change": {"furthest_move": "O by 0.75 Å", "move_over_0.5_Å": "1 O", "bonds_made": "1 Ga–O"}, "atoms_within_3.5_Å_xyz": "N 0.00 0.00 0.00; Ga 1.23 0.41 -1.35; Ga 1.03 -1.22 1.07; Ga -0.36 1.13 1.54; In -1.78 0.44 -1.05; O 2.09 -1.45 -0.69; O 0.15 -0.31 2.65; O -2.12 1.35 1.02; O -0.14 1.32 -2.38; O 1.09 2.25 1.78; O 0.26 -2.89 1.15; O 2.67 1.54 -0.71; O -2.54 -1.54 -1.14; O 2.70 -0.66 1.64; In -1.53 -2.94 0.09", "its_own_atoms'_wavenumbers_cm⁻¹": [732, 712, 446], "highest_filled_Kohn–Sham_level,_where_it's_over_the_valence_edge_and_lies_at_the_defect,_from_the_conduction_edge_eV": {"HSE06": -2.42, "DD-PBE0": -3.43, "HISS": -3.3}, "formation_energy_eV": {"r²SCAN": 4.15, "HSE06": 3.98, "DD-PBE0": 3.6, "HISS": 3.93}, "of_which_the_images'_correction_in_r²SCAN_eV": 0.1, "to_add_for_a_free_energy_eV": {"against": "1 bar of N₂ and 0.2 bar of O₂", "100 °C": -0.05}}], "between_the_charges'_forms_in_r²SCAN_Å": {"+1 and 0": 1.7, "+1 and −1": 1.9, "0 and −1": 2.6}, "levels_from_the_conduction_edge_eV": {"(+1/−1)": {"r²SCAN": -0.57, "HSE06": -0.75, "DD-PBE0": -1.18, "HISS": -1.16}, "(+1/0)": {"r²SCAN": -0.78, "HSE06": -0.82, "DD-PBE0": -1.28, "HISS": -1.37, "HSE06, relaxed": -0.84}, "(0/−1)": {"r²SCAN": -0.36, "HSE06": -0.68, "DD-PBE0": -1.08, "HISS": -0.94}}, "those_levels_over_the_valence_edge_eV": {"(+1/−1)": {"r²SCAN": 1.29, "HSE06": 2.21, "DD-PBE0": 2.82, "HISS": 2.79}, "(+1/0)": {"r²SCAN": 1.09, "HSE06": 2.14, "DD-PBE0": 2.72, "HISS": 2.58, "HSE06, relaxed": 2.17}, "(0/−1)": {"r²SCAN": 1.5, "HSE06": 2.28, "DD-PBE0": 2.92, "HISS": 3.01}}, "correlation_energy_U,_the_second_electron's_level_less_the_first's_eV": {"r²SCAN": 0.41, "HSE06": 0.14, "DD-PBE0": 0.2, "HISS": 0.43}, "stablest_of_these_charges_at_the_conduction_edge,_before_any_hop": {"r²SCAN": "−1", "HSE06": "−1", "DD-PBE0": "−1", "HISS": "−1"}, "those_methods_agree_on_it": true, "notes": ["At charge +1, the film doesn't go back once the defect is undone, but in r²SCAN stays 0.12 eV over where it began.", "At charge 0, the film doesn't go back once the defect is undone, but in r²SCAN stays 0.12 eV over where it began.", "At charge −1, relaxing in HSE06 led to another structure, with a move of 0.5 Å, so that has no value."], "note_on_the_runs": "A run of rough relaxations has up to four, with the time of all and the steps of the longest.", "run_times": ["rough r²SCAN relaxations of a search, in our DFT code, 45 runs (180 atoms): 102 to 3,398 s each on 4 vCPUs (AMD EPYC, Intel Xeon).", "relaxations with a learned potential, and not DFT, 2 runs (180 atoms): 6 to 9 s each on one shared H100.", "r²SCAN relaxation and single point, in our DFT code, 5 runs (180 atoms): 257 to 803 s each on 8 vCPUs (AMD EPYC, Intel Xeon).", "single points in HSE06, DD-PBE0, HISS, with the search for lower states, in our DFT code, 3 runs (180 atoms): 44 to 120 s each on one H100.", "HSE06 relaxation and single point, in our DFT code, 3 runs (180 atoms): 25 to 47 s each on one H100.", "r²SCAN force constants by finite differences, in our DFT code, 3 runs (180 atoms): 481 to 693 s each on 8 vCPUs (AMD EPYC, Intel Xeon).", "the molecule N₂ in each method, with its modes, in our DFT code (2 atoms): 132 s on 8 vCPUs (AMD EPYC).", "the molecule O₂ in each method, in our DFT code (2 atoms): 44 s on one H200.", "rough r²SCAN relaxations of a search, in our DFT code (180 atoms): 8 s on one H200.", "r²SCAN relaxation and single point, in our DFT code (180 atoms): 12 s on one H200.", "single points in HSE06, DD-PBE0, HISS, with the search for lower states, in our DFT code (180 atoms): 38 s on one H200.", "HSE06 relaxation and single point, in our DFT code (180 atoms): 19 s on one H200.", "single points in r²SCAN, HSE06, DD-PBE0, HISS, with the search for lower states, in our DFT code (180 atoms): 125 s on one H200.", "single points in HSE06, with the search for lower states, in our DFT code (180 atoms): 38 s on one H200."]}